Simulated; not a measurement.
{"formula": "LaPdSbO6", "space_group": "P312", "property": "Bader charges", "method": {"name": "r²SCAN, with Bader's analysis of the density", "program": "our DFT code", "known_error": "In our tests on over 100 crystals, our DFT code's and VASP's mean charges of an element differed by 0.01 e in the median, and by about 0.3 e at most, in perchlorates, where our DFT code's match a calculation with all the electrons."}, "notes": ["A Bader charge is not an oxidation state: in a salt it's usually smaller, and in an alloy it also counts how the atoms share the space.", "Our own script averages the atoms' charges, and gives any maximum of the density on a bond between two like atoms of a non-metal or metalloid to those atoms.", "The values leave out spin–orbit coupling.", "The remaining notes are on the crystal's structure and ground state.", "In our tests on compounds of Rh, Ir, Pd, Pt or Au with oxygen or a halogen, the gap in r²SCAN was typically 30 to 50% narrower than HSE06's, which may itself be too wide."], "structure": {"cell": {"a": 5.232, "c": 5.237}, "sites": [["La", "1a", 0, 0, 0], ["Pd", "1d", "1/3", "2/3", 0.5], ["Sb", "1f", "2/3", "1/3", 0.5], ["O", "6l", 0.3673, 0.0014, 0.7107]], "relaxed_in": "r²SCAN", "starting_structure": "a calculated one, made by putting other elements into a structure from the Materials Project or the Crystallography Open Database and relaxing it with the learned potential PET-OMat"}, "values": {"mean_charges_e": {"La": 2.31, "Pd": 1.53, "Sb": 3.03, "O": -1.14}, "mean_basin_volumes_Å3": {"La": 19.3, "Pd": 10.9, "Sb": 9.0, "O": 14.2}}, "ground_state": {"method": "r²SCAN", "program": "our DFT code", "energy_above_hull_meV_per_atom": 0, "magnetic_order": "none"}, "run_times": {"this_property": ["Our DFT code, r²SCAN single point with Bader charges (9 atoms, 7×7×7 k-mesh): 17 s on 4 vCPUs (Intel Xeon)."]}}